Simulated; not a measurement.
{"material": "Fm-3m Co₂MnGa(100) on I4/mcm Co₂B(101)", "family": "joints between two conductors", "design": {"substrate": "Co2B", "film": "Co2MnGa", "fit": 1}, "method": "One abrupt interface between two stoichiometric slabs in vacuum, at 0 K, with the film strained to the substrate. Indices are on the axes of each space group's standard setting. Each crystal was relaxed beforehand in r²SCAN+rVV10 in VASP. The learned potential PET-MAD ranked its faces and endings, and with D3 chose the arrangement, and but for magnetic metals and some other magnets set the film's thinning and inner displacements and each slab's far face, which DFT holds as they are. r²SCAN+rVV10 in our DFT code (PAW, 480 eV, dipole correction) relaxed up to 6 Å on each side of the interface, and the same atoms of each slab alone, for up to three pairs of endings. The values are those of the pair with the highest work of separation less the cost of its two cuts, which is the potential's less what the bare slabs gain in DFT.", "check_against_measurements": {"summary": "The works were compared with published values for 30 pairs. The 6 pairs of solid elements, whose values rest on estimated surface energies, were 0.27 J/m² off (root mean square), but the 24 of a metal on a carbide, nitride or boride, mostly measured as liquid drops and then raised by 28% (the median by which the solid metals' calculated surface energies exceed their liquids' measured surface tensions), were 1.3 J/m² too high on average, and their differences hardly beat predicting none (1.15 against 1.26 J/m²). The work functions of 41 faces, nearly all of elements, were 0.31 eV off, and 0.11 eV too low on average. Works between other compounds, and the distance, are unchecked. About a fifth of the library was added after this comparison: most of its magnets, ordered alloys and semimetals, every crystal of over 24 atoms, and those with Pr, Nd or a noble gas.", "properties": {"work of separation": {"bar": "missed, with an error in a change of 1.18 J/m², against a bar of 0.45 and 1.44 for predicting no change", "least_change_taken_as_resolved": "1.45 J/m²"}, "contact potential": {"bar": "missed, with an error in a change of 0.41 eV, against a bar of 0.30 and 0.82 for predicting no change", "least_change_taken_as_resolved": "0.45 eV"}}}, "warnings": ["r²SCAN often makes a magnetic metal's moments too large, as it may Co₂MnGa's.", "Only one relative direction of the two magnets' spins was tried, with their net moments parallel.", "Nothing tests how far the two crystals would react in time, or whether this interface could be grown. Other faces, endings or oxygen contents can give very different values."], "caution": "Some of these results are doubtful; see the notes after them.", "substrate": {"formula": "Co2B", "space_group": "I4/mcm", "lattice_lengths_A": [4.914, 4.914, 4.244], "face": "(101)", "cells_in_the_ending": 1, "outer_planes_before_relaxing": "CoB, Co at 0.5 Å, CoB at 1.7 Å, Co at 2.1 Å", "on_the_relaxed_bare_face": "each element's outermost atom lies at a depth of 0.0 Å for Co and 0.3 Å for B", "bare_work_function_eV": 4.51}, "film": {"formula": "Co2MnGa", "space_group": "Fm-3m", "lattice_lengths_A": [5.66, 5.66, 5.66], "face": "(100)", "cells_in_the_ending": 1, "outer_planes_before_relaxing": "Co₂, MnGa at 1.4 Å, Co₂ at 2.8 Å", "on_the_relaxed_bare_face": "each element's outermost atom lies at a depth of 0.0 Å for Co, 1.5 Å for Ga and 1.6 Å for Mn", "note": "The lattice lengths are the unstrained crystal's, and the bare levels the strained film's.", "bare_work_function_eV": 4.37}, "fit": "3 cells of Co₂MnGa(100) on 3 of Co₂B(101), with [011] along [1-1-1], in 47.9 Å² and 123 atoms; the film is strained by +3.5% and −3.8% in the plane and +0.1% along its normal", "values": {"work_of_separation_J_per_m2": 4.76, "shortest_distance_across_A": 1.98, "contact_potential_eV": -0.14}, "standard_errors": {}, "definitions": {"work_of_separation_J_per_m2": "The energy to part the interface into two relaxed slabs, with the film still strained.", "shortest_distance_across_A": "The shortest distance between an atom of the substrate and one of the film.", "contact_potential_eV": "The film's work function less the substrate's, on the bare faces that join."}, "search": ["the learned potential PET-MAD, with D3's dispersion, relaxed 32 placings of 2 pairs of endings, and has a work of separation of 3.63 J/m² for this one", "Co₂B ends, before relaxing and in one cell of its face, in CoB, Co at 0.5 Å, CoB at 1.7 Å, Co at 2.1 Å", "Co₂MnGa ends, before relaxing and in one cell of its face, in Co₂, MnGa at 1.4 Å, Co₂ at 2.8 Å", "the potential has no spin, and was given Ni in place of Co and Cr in place of Mn", "in the search, ferromagnetic Co₂B kept its bulk's structure throughout", "in the search, magnetic Co₂MnGa kept its bulk's structure throughout"], "other_endings": ["in the same DFT with Co₂MnGa ending in MnGa, Co₂ at 1.4 Å, MnGa at 2.8 Å, which ranks 1.68 J/m² behind: contact potential −0.68 eV and work of separation 3.16 J/m², with a bare work function of 3.84 eV for Co₂MnGa and Mn–B nearest across (its joined cell's furthest atom, of Mn, moved 0.49 Å; less sure, for an unsettled relaxation)"], "bonding": "shortest distance across 1.98 Å (Co–B, the film's atom first); contacts within 1.17 times their covalent radii and 0.7 Å of both atoms' shortest: Co–B 10.4 per nm² at 1.98–2.26 Å, Co–Co 37.6 per nm² at 2.19–2.79 Å, Mn–Co 2.1 per nm² at 2.87 Å", "magnetism": ["bulk Co₂MnGa is ferromagnetic, with 0.8 µB on Co and 3.0 µB on Mn and 4.4 µB for each formula unit, which came lowest from 10 collinear starts in VASP's r²SCAN before it was relaxed, by 36 meV for each magnetic atom; longer and non-collinear orders weren't tried, and the real crystal's may differ", "in our DFT code's spheres, which differ from VASP's, its magnetic atoms nearest the interface have 1.4 to 2.0 µB on Co, against 1.9 µB on Co at the bare face; inside the slab they have 2.9 µB on Mn and 0.9 to 1.0 µB on Co", "with spins started as in the bulk, the joined cell has 136.2 µB, and its parts 137.1"], "moments_of_the_structures_atoms_bohr_magnetons": [1.69, -0.12, 1.65, 1.35, -0.06, 1.46, 1.39, -0.07, 1.41, 1.43, -0.07, 1.41, 1.47, -0.07, 1.44, 1.37, -0.06, 1.32, 1.65, -0.08, 1.64, 1.69, -0.11, 1.65, 1.35, -0.06, 1.47, 1.39, -0.07, 1.4, 1.44, -0.07, 1.42, 1.46, -0.07, 1.41, 1.33, -0.05, 1.42, 1.66, -0.08, 1.66, 1.69, -0.11, 1.65, 1.35, -0.06, 1.46, 1.39, -0.07, 1.41, 1.41, -0.07, 1.41, 1.39, -0.06, 1.33, 1.38, -0.07, 1.29, 1.65, -0.09, 1.54, 3.68, -0.08, 1.15, 1.14, 2.92, -0.07, 0.92, 0.91, 2.92, -0.07, 0.9, 0.91, 2.91, -0.07, 1.06, 1.04, 3.23, -0.07, 1.39, 1.82, 3.68, -0.08, 1.15, 1.14, 2.92, -0.07, 0.91, 0.92, 2.92, -0.07, 0.92, 0.92, 2.92, -0.07, 1.1, 1.13, 3.13, -0.07, 1.69, 1.95, 3.68, -0.08, 1.15, 1.14, 2.92, -0.07, 0.92, 0.92, 2.92, -0.07, 0.93, 0.98, 2.98, -0.07, 1.11, 1.11, 3.15, -0.07, 1.62, 1.76], "structure": {"cell_A": [[4.071, 0.0, 0.0], [-0.754, 11.754, 0.0], [0.0, 0.0, 38.4]], "symbols": "Co B Co Co B Co Co B Co Co B Co Co B Co Co B Co Co B Co Co B Co Co B Co Co B Co Co B Co Co B Co Co B Co Co B Co Co B Co Co B Co Co B Co Co B Co Co B Co Co B Co Co B Co Mn Ga Co Co Mn Ga Co Co Mn Ga Co Co Mn Ga Co Co Mn Ga Co Co Mn Ga Co Co Mn Ga Co Co Mn Ga Co Co Mn Ga Co Co Mn Ga Co Co Mn Ga Co Co Mn Ga Co Co Mn Ga Co Co Mn Ga Co Co Mn Ga Co Co", "substrate_atoms": 63, "positions_from_the_learned_potential_A": [[2.08, 3.62, 6.85], [2.01, 1.52, 7.11], [-0.02, 2.02, 7.37], [2.94, 0.18, 8.45], [0.9, 0.68, 8.72], [1.94, 2.51, 8.98], [3.94, 1.94, 10.06], [0.9, 3.77, 10.32], [1.83, 0.35, 10.58], [1.83, 2.43, 11.67], [3.87, 2.93, 11.93], [3.8, 0.83, 12.19], [1.73, 0.27, 13.27], [2.76, 2.09, 13.53], [0.73, 2.59, 13.79], [3.69, 0.75, 14.88], [1.66, 1.26, 15.14], [2.7, 3.08, 15.4], [0.62, 2.51, 16.48], [0.55, 0.42, 16.74], [2.59, 0.92, 17.01], [3.19, 7.54, 6.85], [3.12, 5.44, 7.11], [1.08, 5.94, 7.37], [-0.02, 4.1, 8.45], [2.01, 4.6, 8.72], [3.05, 6.43, 8.98], [0.97, 5.86, 10.06], [2.01, 7.68, 10.32], [2.94, 4.27, 10.58], [2.94, 6.34, 11.67], [0.9, 6.85, 11.93], [0.84, 4.75, 12.19], [2.83, 4.19, 13.27], [-0.2, 6.01, 13.53], [1.83, 6.51, 13.79], [0.73, 4.67, 14.88], [2.76, 5.17, 15.14], [-0.27, 7.0, 15.4], [1.73, 6.43, 16.48], [1.66, 4.34, 16.74], [3.69, 4.84, 17.01], [0.22, 11.45, 6.85], [0.15, 9.36, 7.11], [2.19, 9.86, 7.37], [1.08, 8.02, 8.45], [3.12, 8.52, 8.72], [0.08, 10.34, 8.98], [2.08, 9.78, 10.06], [3.12, 11.6, 10.32], [-0.02, 8.19, 10.58], [-0.02, 10.26, 11.67], [2.01, 10.77, 11.93], [1.94, 8.67, 12.19], [-0.13, 8.11, 13.27], [0.9, 9.93, 13.53], [2.94, 10.43, 13.79], [1.83, 8.59, 14.88], [-0.2, 9.09, 15.14], [0.84, 10.91, 15.4], [2.83, 10.35, 16.48], [2.76, 8.25, 16.74], [0.73, 8.76, 17.01], [-0.3, 5.73, 31.55], [1.61, 7.69, 31.55], [1.73, 5.73, 30.14], [-0.43, 7.69, 30.14], [1.61, 7.69, 28.72], [-0.3, 5.73, 28.72], [-0.43, 7.69, 27.3], [1.73, 5.73, 27.3], [-0.3, 5.73, 25.88], [1.61, 7.69, 25.88], [1.73, 5.73, 24.47], [-0.43, 7.69, 24.47], [1.61, 7.69, 23.05], [-0.3, 5.73, 23.05], [-0.43, 7.69, 21.63], [1.73, 5.73, 21.63], [-0.3, 5.73, 20.22], [1.61, 7.69, 20.22], [1.73, 5.73, 18.8], [-0.43, 7.69, 18.8], [-0.05, 1.81, 31.55], [1.86, 3.77, 31.55], [1.98, 1.81, 30.14], [-0.18, 3.77, 30.14], [1.86, 3.77, 28.72], [-0.05, 1.81, 28.72], [-0.18, 3.77, 27.3], [1.98, 1.81, 27.3], [-0.05, 1.81, 25.88], [1.86, 3.77, 25.88], [1.98, 1.81, 24.47], [-0.18, 3.77, 24.47], [1.86, 3.77, 23.05], [-0.05, 1.81, 23.05], [-0.18, 3.77, 21.63], [1.98, 1.81, 21.63], [-0.05, 1.81, 20.22], [1.86, 3.77, 20.22], [1.98, 1.81, 18.8], [-0.18, 3.77, 18.8], [-0.55, 9.65, 31.55], [1.36, 11.61, 31.55], [1.48, 9.65, 30.14], [-0.68, 11.61, 30.14], [1.36, 11.61, 28.72], [-0.55, 9.65, 28.72], [-0.68, 11.61, 27.3], [1.48, 9.65, 27.3], [-0.55, 9.65, 25.88], [1.36, 11.61, 25.88], [1.48, 9.65, 24.47], [-0.68, 11.61, 24.47], [1.36, 11.61, 23.05], [-0.55, 9.65, 23.05], [-0.68, 11.61, 21.63], [1.48, 9.65, 21.63], [-0.55, 9.65, 20.22], [1.36, 11.61, 20.22], [1.48, 9.65, 18.8], [-0.68, 11.61, 18.8]], "relaxed_positions_A": [[2.08, 3.62, 6.85], [2.01, 1.52, 7.11], [-0.02, 2.02, 7.37], [2.94, 0.18, 8.45], [0.9, 0.68, 8.72], [1.94, 2.51, 8.98], [3.94, 1.94, 10.06], [0.9, 3.77, 10.32], [1.83, 0.35, 10.58], [1.83, 2.43, 11.67], [3.87, 2.93, 11.93], [3.8, 0.83, 12.19], [1.74, 0.28, 13.26], [2.79, 2.09, 13.55], [0.76, 2.6, 13.8], [3.76, 0.75, 14.85], [1.74, 1.25, 15.19], [2.79, 3.08, 15.43], [0.74, 2.56, 16.54], [0.77, 0.43, 16.69], [2.9, 0.96, 17.02], [3.19, 7.54, 6.85], [3.12, 5.44, 7.11], [1.08, 5.94, 7.37], [-0.02, 4.1, 8.45], [2.01, 4.6, 8.72], [3.05, 6.43, 8.98], [0.97, 5.86, 10.06], [2.01, 7.68, 10.32], [2.94, 4.27, 10.58], [2.94, 6.34, 11.67], [0.9, 6.85, 11.93], [0.84, 4.75, 12.19], [2.83, 4.19, 13.28], [-0.22, 6.01, 13.55], [1.81, 6.51, 13.8], [0.7, 4.68, 14.88], [2.73, 5.19, 15.19], [-0.36, 7.02, 15.43], [1.6, 6.51, 16.64], [1.75, 4.4, 16.6], [3.72, 4.9, 17.05], [0.22, 11.45, 6.85], [0.15, 9.36, 7.11], [2.19, 9.86, 7.37], [1.08, 8.02, 8.45], [3.12, 8.52, 8.72], [0.08, 10.34, 8.98], [2.08, 9.78, 10.06], [3.12, 11.6, 10.32], [-0.02, 8.19, 10.58], [-0.02, 10.26, 11.67], [2.01, 10.77, 11.93], [1.94, 8.67, 12.19], [-0.15, 8.09, 13.26], [0.88, 9.92, 13.51], [2.91, 10.43, 13.77], [1.77, 8.58, 14.89], [-0.25, 9.12, 15.04], [0.84, 10.92, 15.37], [2.78, 10.35, 16.41], [2.61, 8.27, 16.75], [0.49, 8.87, 16.92], [-0.4, 5.02, 31.35], [1.51, 6.98, 31.35], [1.64, 5.02, 29.93], [-0.52, 6.98, 29.93], [1.51, 6.98, 28.51], [-0.4, 5.02, 28.51], [-0.52, 6.98, 27.09], [1.64, 5.02, 27.09], [-0.4, 5.02, 25.68], [1.51, 6.98, 25.68], [1.64, 5.02, 24.26], [-0.52, 6.98, 24.26], [1.55, 6.98, 22.84], [-0.4, 5.03, 22.85], [-0.46, 6.96, 21.39], [1.63, 5.05, 21.4], [-0.42, 5.03, 19.92], [1.59, 6.98, 19.92], [1.65, 4.97, 18.49], [-0.52, 6.98, 18.22], [-0.15, 1.11, 31.35], [1.76, 3.06, 31.35], [1.89, 1.11, 29.93], [-0.27, 3.06, 29.93], [1.76, 3.06, 28.51], [-0.15, 1.11, 28.51], [-0.27, 3.06, 27.09], [1.89, 1.11, 27.09], [-0.15, 1.11, 25.68], [1.76, 3.06, 25.68], [1.89, 1.11, 24.26], [-0.27, 3.06, 24.26], [1.71, 3.08, 22.85], [-0.22, 1.11, 22.85], [-0.38, 3.09, 21.43], [1.71, 1.12, 21.41], [-0.43, 1.14, 20.04], [1.59, 3.11, 20.07], [1.32, 1.26, 18.53], [-0.7, 2.96, 18.37], [-0.65, 8.94, 31.35], [1.26, 10.9, 31.35], [1.39, 8.94, 29.93], [-0.78, 10.9, 29.93], [1.26, 10.9, 28.51], [-0.65, 8.94, 28.51], [-0.78, 10.9, 27.09], [1.39, 8.94, 27.09], [-0.65, 8.94, 25.68], [1.26, 10.9, 25.68], [1.39, 8.94, 24.26], [-0.78, 10.9, 24.26], [1.28, 10.89, 22.83], [-0.56, 8.93, 22.84], [-0.73, 10.88, 21.4], [1.59, 8.91, 21.4], [-0.33, 8.89, 20.03], [1.36, 10.91, 20.04], [1.98, 9.06, 18.52], [-0.46, 10.88, 18.48]], "largest_force_eV_per_A": 0.083}, "notes_on_the_results": {"warnings": ["Relaxation hadn't settled in the joined cell (0.08 eV/Å)."]}, "run_times": ["structure search with the learned potential PET-MAD and D3 (123 atoms): 111 s on 16 vCPUs (Intel Xeon).", "r²SCAN+rVV10 relaxation of a slab in our DFT code, 9 runs (60 to 123 atoms): 350 to 4,251 s each on 16 vCPUs (AMD EPYC, Intel Xeon).", "r²SCAN+rVV10 single point of a slab in our DFT code, 2 runs (123 atoms): 727 to 1,866 s each on 60 vCPUs (AMD EPYC, Intel Xeon).", "r²SCAN+rVV10 single point of a slab in our DFT code, 3 runs (60 to 63 atoms): 179 to 458 s each on 16 vCPUs (AMD EPYC, Intel Xeon)."]}